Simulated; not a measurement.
{"material": "an amorphous solid of 38.3% CaO, 18.5% Al₂O₃, 36.8% SiO₂, 6.5% MgO by moles", "nominal_atomic_percent": {"Al": 12.65, "Ca": 13.09, "Mg": 2.21, "O": 59.46, "Si": 12.59}, "how_its_cells_were_made": "The learned potential PET-MAD-S 1.6 cooled 6 melts of about 100 atoms (starting temperature 3700 to 4200 K) at 82 to 93 K/ps, with its pressure corrected to DFT's, to 45% of their starting temperature, and then to 300 K in a few ps. VASP, in r²SCAN+rVV10 without spin, then relaxed each glass's atoms and volume at 0 K. Springs kept the hot anions from pairing. So fast a quench leaves more disorder than a real glass has, and the composition may really crystallise or unmix.", "cell": "Number 2 of 6. One cell's values scatter about the glass's.", "atoms_in_the_cell": {"Al": 14, "Ca": 13, "Mg": 2, "O": 60, "Si": 12}, "structure": {"method": "A learned potential's quench, last relaxed in r²SCAN+rVV10 by our DFT code.", "cubic_cell_side_angstrom": 10.991, "positions_angstrom": {"Al": [[9.66, 8.31, 9.07], [1.74, 5.85, 1.84], [0.74, 10.88, 5.31], [3.35, 5.8, 6.75], [5.21, 10.11, 5.55], [3.44, 9.61, 3.01], [0.39, 6.98, 6.43], [7.91, 8.33, 6.67], [10.7, 5.41, 10.7], [4.09, 5.29, 3.5], [6.48, 4.86, 2.69], [5.96, 3.61, 9.11], [0.82, 4.49, 7.91], [3.01, 9.26, 10.99]], "Ca": [[5.31, 1.7, 3.73], [6.15, 5.48, 5.89], [0.82, 2.96, 0.87], [8.22, 0.38, 6.13], [3.34, 6.03, 9.82], [1.48, 9.32, 8.59], [5.52, 7.45, 1.72], [10.05, 5.3, 3.07], [8.89, 5.16, 7.53], [5.41, 8.41, 8.6], [8.21, 1.92, 1.86], [1.11, 3.49, 4.89], [4.48, 2.64, 0.81]], "Mg": [[10.8, 10.93, 2.08], [5.81, 10.44, 1.15]], "O": [[2.88, 8.41, 4.14], [10.59, 4.75, 9.11], [3.24, 1.98, 2.61], [10.84, 10.03, 4.05], [10.79, 7.43, 4.86], [6.18, 2.17, 10.07], [3.43, 6.2, 2.12], [8.78, 10.93, 2.51], [1.32, 8.79, 0.25], [4.1, 9.22, 1.4], [9.95, 1.51, 8.76], [10.02, 4.43, 0.95], [0.14, 5.28, 6.49], [2.44, 5.03, 8.02], [4.05, 9.16, 6.45], [2.6, 2.47, 10.28], [10.86, 7.75, 7.91], [7.91, 6.69, 6.24], [3.3, 8.29, 9.57], [0.78, 2.88, 7.25], [7.72, 1.8, 4.41], [10.63, 0.67, 6.43], [8.82, 8.38, 3.44], [8.17, 0.48, 10.3], [3.97, 1.09, 8.33], [5.67, 7.02, 10.42], [1.28, 4.61, 2.95], [5.42, 3.12, 7.53], [6.68, 9.51, 6.23], [7.79, 3.84, 6.09], [4.8, 6.37, 7.49], [1.48, 5.42, 0.13], [10.23, 9.94, 9.46], [7.11, 9.03, 1.55], [2.84, 10.86, 10.38], [5.73, 6.15, 3.63], [9.22, 9.27, 5.92], [10.52, 0.95, 0.33], [5.78, 10.43, 10.16], [6.65, 0.79, 8.02], [7.89, 4.16, 3.36], [6.09, 1.27, 1.7], [5.01, 4.49, 10.35], [8.05, 8.33, 8.45], [0.36, 7.02, 1.96], [7.2, 4.89, 9.33], [10.21, 7.23, 10.54], [1.44, 0.69, 8.46], [4.84, 10.3, 3.84], [6.84, 5.43, 1.08], [1.91, 1.09, 4.77], [2.06, 10.59, 2.57], [9.91, 9.16, 1.25], [5.17, 0.88, 5.95], [9.95, 3.42, 4.53], [3.59, 5.04, 5.17], [2.21, 7.21, 6.41], [1.52, 9.61, 6.21], [0.56, 1.68, 2.67], [5.03, 3.88, 2.81]], "Si": [[2.01, 1.14, 3.12], [9.78, 0.43, 10.01], [0.2, 1.48, 7.72], [9.94, 8.75, 4.56], [6.67, 0.66, 9.68], [8.37, 3.26, 4.71], [6.3, 5.56, 10.55], [5.24, 1.51, 7.43], [8.52, 9.39, 2.18], [2.74, 1.13, 9.42], [0.01, 8.05, 0.78], [2.71, 8.62, 5.72]]}}, "density": {"method": "The volume that VASP's r²SCAN+rVV10 gave after the learned potential's quench.", "known_error": "It was 4% from the measured density (root mean square) in 45 oxide glasses and dense films.", "g_per_cm3": 2.81}, "thermal_conductivity": {"method": "Calculated by the harmonic theory of Allen and Feldman, in r²SCAN+rVV10 without spin, by our plane-wave PAW DFT code. That relaxed the cell's atoms again at its volume, to 0.003 eV/Å, and found its force constants by perturbation theory, at 500 eV and Γ. They were interpolated to 4×4×4 wavevectors, with the long-ranged forces of the Born charges. A mode's diffusivity sums its couplings to the others by the heat flux, and we gave that sum's delta function a Gaussian's standard deviation of 1.3 meV, which is four spacings of the lower half of the modes. The modes have Bose–Einstein statistics, and the structure is frozen at every temperature. Anharmonicity, the long free paths of sound waves, any electrons' heat and a film's interfaces are left out.", "known_error": "It usually reads low, and it failed its check on films. For about 55 bulk oxide glasses at room temperature, it gave a median 0.8 of the measured value, and 0.65 to 1.1 for eight in ten. About a quarter of those were measured as diffusivities, which we multiplied by our own heat capacities. For 19 oxide and nitride films the median was 0.8 too, but that range was 0.5 to 1.6, and it predicted the changes between one laboratory's films no better than assuming none. In–Zn and In–Ga–Zn oxides read 0.45 to 0.75, and no oxide of Hf or Zr could be checked. Other temperatures are nearly unchecked, and the cold values can be much lower still, as Si₃N₄'s was at 100 K.", "at_300_k_w_per_m_k": 0.916, "along_x_y_and_z_at_300_k_w_per_m_k": [0.976, 0.821, 0.951], "by_temperature_w_per_m_k": {"100 K": 0.476, "150 K": 0.658, "200 K": 0.778, "250 K": 0.859, "300 K": 0.916, "400 K": 0.989, "500 K": 1.03, "600 K": 1.06}}, "dielectric_response": {"method": "Perturbation theory in r²SCAN+rVV10 by our DFT code, on a shifted 2×2×2 mesh, with the ions' part from the harmonic modes at Γ. One soft mode can dominate that part in a cell.", "known_error": "These weren't themselves checked against measurements. In 356 oxide cells both constants were a median 2% above those of a method in VASP, whose static constant erred by about 25% against measured oxides. That one was 1.6 to 1.8 times too high for five of nine films with much La or Zr, and only 0.4 to 0.6 of the four highest measured constants, those of Nb₂O₅, SrTa₂O₆, LaLuO₃ and a bismuth borate.", "electronic_dielectric_constant": 2.68, "static_dielectric_constant": 7.7, "mean_born_charges_e": {"Al": 2.54, "Ca": 2.34, "Mg": 1.99, "O": -1.78, "Si": 3.05}}, "run_times": ["r²SCAN+rVV10 relaxation, perturbation theory with a field and Allen–Feldman sums in our DFT code (101 atoms): 453 s on 16 vCPUs (AMD EPYC)."]}